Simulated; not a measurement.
{"material": "amorphous Ge₃₆Sb₃₀Te₃₄", "family": "infrared chalcogenide glasses", "design": {"base": "Te", "second": "Ge", "second_percent": 36, "third": "Sb", "third_percent": 30, "fourth": null, "fourth_percent": 0}, "nominal_atomic_percent": {"Ge": 36.0, "Sb": 30.0, "Te": 34.0}, "method": "One cell of this glass, which learned potentials quenched from the melt and DFT then relaxed. One cell's values scatter about the glass's. The melts were cooled under a load, which was chosen to bring six trial glasses near their measured densities. So fast a quench leaves more disorder than a real glass has, and the composition may really crystallise or unmix. VASP then calculated the cells in r²SCAN+rVV10 at one k-point, without spin. A cell counts as relaxed if no force is over 0.15 eV/Å. A learned potential proposes how the ions follow a strain or a field, and directions in which it slides are pinned. That can leave one cell's modulus a fifth too high. The moduli are Voigt's averages, an upper bound. Neighbours are counted within 0.4 Å of the sum of their covalent radii but not across four-membered rings, and their means are over the atoms. The mean bond length averages each kind of bond's median. The formation energy is from the elements' crystals and molecules, whose runs had their own cutoff and k-meshes, with no correction. The electrons' responses are plain r²SCAN's. The spectrum is of independent electrons on a finer mesh, with the empty bands raised by HSE06's shift. Tauc's line is fitted where α is 100,000 to 400,000 per cm. The index is at 1550 nm, from that spectrum alone. The index leaves out the defects' absorption, below the Tauc gap or under 0.25 eV in r²SCAN. A nearly gapless cell's index can be a fifth from the others'.", "check_against_measurements": {"summary": "Against measurements on chalcogenide films and glasses, this method's mean error, and its root-mean-square error in a change, were: density 3% low and 4% (32 cases, and 1 with no value); Young's modulus 14% low and 20% (32 cases); index 7% high and 11% (18 cases); dielectric constant κ 4% high and 24% (8 cases, and 2 with no value); Tauc gap 22% low and 29% (27 cases). Over amorphous materials of all sorts, they were 1% high and 2% for 50 bond lengths, and 1% high and 13% for 53 coordination numbers. Between like materials the Tauc gap did no better than predicting no change. There were too few cases to judge dielectric constant κ. No formation energy or thermal conductivity was compared.", "properties": {"density": {"bar": "met", "least_change_taken_as_resolved": "10%"}, "Young's modulus": {"bar": "missed, with an error in a change of 20%, against a bar of 13% and 44% for predicting no change", "least_change_taken_as_resolved": "22%"}, "refractive index": {"bar": "missed, with an error in a change of 11%, against a bar of 3.5% and 22% for predicting no change", "least_change_taken_as_resolved": "13%"}, "mean bond length": {"bar": "missed, with an error in a change of 2.7% among films, against a bar of 2% and 22% for predicting no change", "least_change_taken_as_resolved": "4%"}, "mean coordination number": {"bar": "missed, with an error in a change of 13% (15% among films), against a bar of 10% and 69% for predicting no change", "least_change_taken_as_resolved": "17%"}}, "failed": {"Tauc gap, between like materials": "an error in a change of 29%, against a bar of 9% and 24% for predicting no change"}}, "atoms_in_the_cell": {"Ge": 36, "Sb": 30, "Te": 34}, "density_g_per_cm3": 5.483, "youngs_modulus_gpa": 23.895, "mean_coordination": 3.12, "mean_bond_length_angstrom": 2.714, "formation_energy_ev_per_atom": 0.097, "bulk_modulus_gpa": 20.884, "shear_modulus_gpa": 9.125, "failures": [], "structure_from_the_learned_potential": {"cubic_cell_side_angstrom": 14.668, "positions_angstrom": {"Ge": [[10.41, 4.375, 0.944], [1.991, 2.379, 9.868], [3.337, 6.331, 9.88], [8.738, 11.441, 5.919], [5.115, 7.205, 8.479], [8.304, 8.766, 8.991], [5.386, 12.029, 6.627], [3.662, 4.021, 9.172], [13.171, 13.324, 1.436], [10.652, 4.761, 8.437], [14.319, 14.217, 12.318], [11.353, 9.243, 3.784], [13.629, 9.471, 2.849], [8.99, 5.907, 12.047], [4.917, 13.103, 0.434], [5.62, 1.139, 11.149], [0.29, 10.614, 14.075], [1.981, 11.497, 5.691], [6.148, 0.54, 0.262], [5.903, 3.389, 10.014], [0.217, 7.595, 11.677], [14.551, 11.783, 2.789], [3.89, 3.996, 6.749], [3.207, 1.295, 11.712], [10.873, 11.448, 4.632], [13.142, 1.188, 1.668], [6.631, 9.585, 14.326], [12.483, 8.33, 11.523], [8.27, 14.285, 8.475], [4.023, 9.852, 2.493], [11.017, 9.098, 13.588], [13.314, 12.487, 13.773], [10.665, 0.933, 4.371], [13.792, 1.883, 12.808], [4.137, 1.91, 0.514], [3.11, 3.148, 13.353]], "Sb": [[5.009, 11.37, 13.049], [5.304, 7.789, 1.206], [13.712, 8.48, 0.361], [3.892, 6.956, 12.413], [0.103, 13.241, 4.98], [14.435, 3.547, 10.842], [5.121, 1.786, 5.925], [2.255, 13.64, 12.531], [10.598, 1.69, 1.104], [13.071, 1.876, 8.86], [5.735, 11.97, 2.752], [1.411, 3.596, 5.88], [1.421, 5.648, 13.19], [2.51, 14.319, 0.678], [3.037, 9.145, 4.929], [12.386, 5.318, 4.793], [11.723, 7.859, 6.038], [1.737, 7.483, 0.768], [12.596, 12.159, 6.528], [14.584, 9.742, 7.973], [2.033, 11.369, 1.278], [7.364, 12.513, 11.811], [4.156, 3.767, 2.413], [11.112, 2.016, 12.897], [7.691, 0.594, 12.785], [6.589, 3.049, 3.791], [8.444, 4.982, 6.868], [9.719, 8.492, 1.775], [7.554, 6.86, 2.896], [0.384, 7.953, 4.575]], "Te": [[1.708, 9.767, 12.036], [5.772, 13.564, 9.663], [8.886, 7.797, 6.318], [5.683, 9.641, 8.935], [2.067, 11.503, 8.323], [7.143, 5.876, 9.649], [11.161, 14.583, 6.912], [11.757, 6.324, 1.987], [9.9, 4.024, 4.578], [7.862, 5.026, 0.733], [13.086, 4.803, 7.568], [5.322, 4.475, 12.714], [2.371, 2.025, 3.734], [11.012, 11.699, 12.862], [7.289, 0.585, 2.59], [8.429, 8.674, 12.46], [9.454, 11.194, 8.406], [0.916, 7.079, 9.147], [12.885, 10.469, 10.097], [7.478, 13.743, 5.931], [3.753, 13.197, 4.756], [10.677, 6.915, 10.058], [13.271, 1.634, 4.205], [1.374, 1.237, 7.547], [0.994, 5.82, 2.885], [10.36, 2.59, 9.764], [10.762, 13.167, 2.627], [4.964, 6.258, 5.985], [8.114, 11.089, 1.173], [11.474, 4.824, 13.214], [13.153, 13.942, 10.04], [7.276, 2.199, 7.801], [0.242, 2.608, 0.38], [6.624, 10.04, 5.151]]}}, "structure_relaxed_by_dft": {"cubic_cell_side_angstrom": 14.755, "positions_angstrom": {"Ge": [[10.4, 4.218, 1.065], [1.93, 2.462, 9.964], [3.255, 6.421, 9.869], [8.861, 11.494, 6.008], [5.118, 7.228, 8.525], [8.353, 8.804, 8.948], [5.498, 12.084, 6.684], [3.584, 4.093, 9.231], [13.228, 13.383, 1.421], [10.702, 4.774, 8.446], [14.474, 14.29, 12.406], [11.423, 9.291, 3.77], [13.71, 9.53, 2.838], [9.022, 5.873, 12.108], [4.98, 13.194, 0.524], [5.598, 1.292, 11.292], [0.292, 10.61, 14.149], [2.035, 11.502, 5.681], [6.218, 0.591, 0.357], [5.804, 3.504, 10.081], [0.135, 7.53, 11.683], [14.621, 11.838, 2.758], [3.855, 4.044, 6.803], [3.176, 1.484, 11.865], [10.945, 11.523, 4.6], [13.181, 1.118, 1.707], [6.706, 9.731, 14.386], [12.517, 8.361, 11.534], [8.247, 14.575, 8.576], [4.058, 9.957, 2.488], [11.072, 9.117, 13.631], [13.419, 12.554, 13.845], [10.729, 0.848, 4.595], [13.885, 1.844, 12.93], [4.195, 1.976, 0.575], [3.276, 3.343, 13.518]], "Sb": [[5.073, 11.54, 13.158], [5.355, 7.942, 1.143], [13.745, 8.498, 0.377], [3.796, 7.045, 12.397], [0.199, 13.311, 4.948], [14.467, 3.585, 10.96], [5.045, 1.769, 5.999], [2.357, 13.87, 12.694], [10.645, 1.397, 0.943], [13.138, 1.87, 8.937], [5.848, 12.033, 2.824], [1.362, 3.612, 5.935], [1.369, 5.549, 13.245], [2.594, 14.46, 0.77], [3.126, 9.177, 4.913], [12.535, 5.392, 4.639], [11.863, 7.866, 6.003], [1.687, 7.486, 0.724], [12.796, 12.174, 6.448], [14.466, 9.965, 8.018], [2.068, 11.453, 1.236], [7.362, 12.768, 11.88], [4.227, 3.801, 2.51], [11.22, 1.779, 12.952], [7.686, 0.722, 12.892], [6.604, 3.07, 3.929], [8.555, 4.995, 6.76], [9.855, 8.515, 1.712], [7.618, 6.941, 2.807], [0.44, 8.068, 4.59]], "Te": [[1.654, 9.715, 12.075], [5.735, 13.849, 9.757], [9.02, 7.779, 6.29], [5.698, 9.654, 8.99], [2.05, 11.48, 8.326], [7.191, 5.829, 9.612], [11.29, 14.509, 7.111], [11.874, 6.326, 1.882], [10.051, 4.043, 4.504], [7.823, 5.014, 0.757], [13.093, 4.765, 7.495], [5.448, 4.64, 12.688], [2.407, 2.049, 3.832], [11.045, 11.802, 13.059], [7.352, 0.635, 2.697], [8.443, 8.658, 12.527], [9.658, 11.132, 8.482], [0.845, 7.146, 9.109], [12.941, 10.624, 10.294], [7.586, 13.819, 6.031], [3.845, 13.228, 4.818], [10.684, 6.956, 10.089], [13.316, 1.588, 4.265], [1.396, 1.261, 7.636], [1.053, 5.887, 2.937], [10.436, 2.62, 9.837], [10.802, 13.325, 2.627], [4.988, 6.294, 6.048], [8.221, 11.15, 1.19], [11.399, 4.687, 13.308], [13.407, 13.996, 10.078], [7.207, 2.238, 7.842], [0.176, 2.586, 0.462], [6.732, 10.085, 5.233]]}}, "run_times": ["melt and quench on a learned NEP in LAMMPS, and an anneal on PET-MAD-S 1.6, 6 runs (100 atoms): 985 to 1,676 s each on 4 vCPUs (AMD EPYC).", "r²SCAN+rVV10 relaxation in VASP, 6 runs (100 atoms): 472 to 1,607 s each on 16 vCPUs (AMD EPYC, Intel Xeon).", "r²SCAN response to a field in VASP, with no result, 3 runs: 69 to 107 s each on 16 vCPUs (AMD EPYC, Intel Xeon).", "r²SCAN+rVV10 elastic constants in VASP, 6 runs (100 atoms): 773 to 1,196 s each on 16 vCPUs (AMD EPYC, Intel Xeon).", "HSE06 levels in VASP, 4 runs (100 atoms): 155 to 304 s each on 16 vCPUs (AMD EPYC).", "r²SCAN optical spectrum in VASP, 4 runs (100 atoms): 412 to 759 s each on 16 vCPUs (AMD EPYC, Intel Xeon).", "r²SCAN response to a field in VASP (100 atoms): 3,779 s on 16 vCPUs (AMD EPYC).", "r²SCAN+rVV10 force constants in VASP (100 atoms): 622 s on 16 vCPUs (AMD EPYC)."]}